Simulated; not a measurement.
{"material": "amorphous Zr₃₆La₂₆Si₂₆Hf₁₂ oxide", "nominal_atomic_percent": {"Hf": 4.18, "La": 9.06, "O": 65.16, "Si": 9.06, "Zr": 12.54}, "how_its_cells_were_made": "The learned potential PET-MAD-S 1.6 cooled 6 melts of about 100 atoms (starting temperature 4100 to 4500 K) at 91 to 98 K/ps, with its pressure corrected to DFT's, to 45% of their starting temperature, and then to 300 K in a few ps. VASP, in r²SCAN+rVV10 without spin, then relaxed each glass's atoms and volume at 0 K. Springs kept the hot anions from pairing. So fast a quench leaves more disorder than a real glass has, and the composition may really crystallise or unmix.", "cell": "Number 6 of 6. One cell's values scatter about the glass's.", "atoms_in_the_cell": {"Hf": 4, "La": 8, "O": 64, "Si": 9, "Zr": 13}, "structure": {"method": "A learned potential's quench, last relaxed in r²SCAN+rVV10 by our DFT code.", "cubic_cell_side_angstrom": 10.907, "positions_angstrom": {"Hf": [[8.03, 4.39, 9.73], [3.26, 1.07, 8.44], [1.31, 7.34, 7.62], [9.0, 10.02, 0.94]], "La": [[6.03, 10.02, 6.79], [0.35, 9.1, 3.33], [6.34, 0.81, 9.94], [0.29, 6.34, 0.17], [7.16, 7.75, 3.96], [4.46, 10.49, 3.4], [9.0, 3.08, 6.01], [4.14, 4.56, 10.21]], "O": [[1.41, 10.38, 10.07], [8.0, 6.21, 6.0], [1.7, 5.42, 8.89], [4.66, 8.83, 1.0], [6.33, 1.54, 3.57], [2.76, 5.95, 3.5], [8.83, 9.62, 2.91], [1.84, 2.19, 9.65], [0.26, 3.95, 6.77], [7.55, 6.28, 10.34], [10.44, 2.24, 10.75], [2.13, 8.18, 1.4], [7.15, 7.44, 1.71], [0.07, 10.52, 5.59], [4.55, 7.94, 3.46], [0.96, 2.45, 2.02], [5.79, 4.86, 2.98], [2.19, 10.4, 4.2], [3.43, 7.62, 7.45], [9.82, 10.83, 9.92], [10.89, 4.72, 2.26], [8.6, 8.73, 6.36], [7.59, 4.25, 7.8], [8.17, 2.23, 9.65], [2.0, 3.69, 4.86], [4.06, 10.39, 9.49], [5.47, 0.86, 1.31], [4.24, 2.14, 10.33], [7.79, 10.76, 8.14], [10.11, 4.6, 9.57], [2.98, 0.53, 1.19], [4.45, 4.26, 5.71], [10.19, 1.72, 8.04], [3.92, 1.96, 4.84], [8.47, 0.75, 5.68], [8.62, 4.13, 0.91], [5.15, 6.14, 0.8], [10.69, 5.08, 4.62], [10.85, 9.23, 8.06], [10.37, 6.75, 7.15], [5.94, 8.2, 8.54], [1.94, 5.99, 6.12], [4.18, 9.36, 5.55], [9.19, 2.39, 3.72], [5.11, 1.14, 7.78], [2.32, 0.04, 7.03], [4.0, 7.37, 9.92], [1.64, 8.52, 5.88], [10.62, 7.11, 2.31], [2.79, 2.87, 7.31], [7.27, 9.65, 10.9], [8.56, 1.01, 1.56], [6.31, 3.98, 10.76], [2.43, 5.28, 0.95], [5.49, 6.91, 5.76], [6.92, 3.71, 5.29], [0.07, 10.63, 1.56], [6.6, 9.99, 4.36], [3.78, 2.97, 1.99], [9.77, 7.34, 4.55], [1.38, 8.03, 9.59], [5.08, 5.66, 8.26], [8.48, 5.6, 3.12], [10.16, 8.58, 10.78]], "Si": [[3.29, 3.1, 5.8], [1.68, 10.2, 5.75], [10.04, 5.97, 3.34], [4.15, 1.68, 1.0], [0.18, 9.35, 9.67], [1.01, 4.8, 5.61], [9.24, 7.24, 6.12], [4.64, 7.23, 8.42], [9.6, 1.51, 9.54]], "Zr": [[3.62, 7.47, 5.26], [5.46, 3.22, 4.01], [8.03, 0.55, 3.68], [3.07, 9.12, 10.64], [9.44, 10.49, 7.09], [2.02, 4.17, 2.57], [6.25, 7.9, 10.81], [3.67, 6.97, 1.94], [1.13, 1.04, 0.54], [6.28, 5.18, 6.55], [9.75, 2.85, 1.88], [0.78, 3.68, 8.7], [7.04, 5.36, 1.5]]}}, "density": {"method": "The volume that VASP's r²SCAN+rVV10 gave after the learned potential's quench.", "known_error": "It was 4% from the measured density (root mean square) in 45 oxide glasses and dense films.", "g_per_cm3": 5.49}, "thermal_conductivity": {"method": "Calculated by the harmonic theory of Allen and Feldman, in r²SCAN+rVV10 without spin, by our plane-wave PAW DFT code. That relaxed the cell's atoms again at its volume, to 0.003 eV/Å, and found its force constants by perturbation theory, at 500 eV and Γ. They were interpolated to 4×4×4 wavevectors, with the long-ranged forces of the Born charges. A mode's diffusivity sums its couplings to the others by the heat flux, and we gave that sum's delta function a Gaussian's standard deviation of 1.1 meV, which is four spacings of the lower half of the modes. The modes have Bose–Einstein statistics, and the structure is frozen at every temperature. Anharmonicity, the long free paths of sound waves, any electrons' heat and a film's interfaces are left out.", "known_error": "It usually reads low, and it failed its check on films. For about 55 bulk oxide glasses at room temperature, it gave a median 0.8 of the measured value, and 0.65 to 1.1 for eight in ten. About a quarter of those were measured as diffusivities, which we multiplied by our own heat capacities. For 19 oxide and nitride films the median was 0.8 too, but that range was 0.5 to 1.6, and it predicted the changes between one laboratory's films no better than assuming none. In–Zn and In–Ga–Zn oxides read 0.45 to 0.75, and no oxide of Hf or Zr could be checked. Other temperatures are nearly unchecked, and the cold values can be much lower still, as Si₃N₄'s was at 100 K.", "at_300_k_w_per_m_k": 0.802, "along_x_y_and_z_at_300_k_w_per_m_k": [0.797, 0.768, 0.84], "by_temperature_w_per_m_k": {"100 K": 0.407, "150 K": 0.561, "200 K": 0.67, "250 K": 0.747, "300 K": 0.802, "400 K": 0.87, "500 K": 0.909, "600 K": 0.933}}, "dielectric_response": {"method": "Perturbation theory in r²SCAN+rVV10 by our DFT code, on a shifted 2×2×2 mesh, with the ions' part from the harmonic modes at Γ. One soft mode can dominate that part in a cell.", "known_error": "These weren't themselves checked against measurements. In 356 oxide cells both constants were a median 2% above those of a method in VASP, whose static constant erred by about 25% against measured oxides. That one was 1.6 to 1.8 times too high for five of nine films with much La or Zr, and only 0.4 to 0.6 of the four highest measured constants, those of Nb₂O₅, SrTa₂O₆, LaLuO₃ and a bismuth borate.", "electronic_dielectric_constant": 3.93, "static_dielectric_constant": 20.3, "mean_born_charges_e": {"Hf": 5.07, "La": 4.22, "O": -2.34, "Si": 3.49, "Zr": 4.95}}, "run_times": ["r²SCAN+rVV10 relaxation, perturbation theory with a field and Allen–Feldman sums in our DFT code (98 atoms): 596 s on 16 vCPUs (AMD EPYC)."]}